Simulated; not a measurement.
{"material": "amorphous Al₂Sn₂O₇ on 3C-SiC", "family": "amorphous insulators on silicon, germanium and other cubic channels", "design": {"channel": "3C-SiC", "host": "Sn", "guest": "Al", "share": 0.5, "nitrogen": 0}, "what": "one periodic stack of amorphous Al₂Sn₂O₇ and 3C-SiC(001), with two interfaces", "formula": "Al16Sn16C60O76Si70", "method": "A stack is periodic, with two abrupt interfaces on 3C-SiC(001), and has no native oxide, interlayer, hydrogen or fixed charge. Both of the channel's faces end in Si. The insulator has just enough extra anions to take the electrons of the faces' cut bonds. The insulator was melted and quenched between the faces by the learned potential PET-MAD, with every mass set to 25 u, under restraints that keep the channel whole, its back bonds free of anions, the anions apart and the film unpolarised. Then r²SCAN relaxed it for up to about eight steps at one k-point, with the channel's inner planes held, and lined up the two sides by the potentials at their atoms. The insulator's edges are medians over 6 cells of the glass alone, which PET-MAD quenched and r²SCAN relaxed. They are from PBE0 with 1/ε∞ of exact exchange, in one snapshot of PET-MAD's zero-point and 300 K vibrations. The channel's edges are HSE06's at r²SCAN's lattice, with the valence edge raised as spin–orbit coupling raises r²SCAN's. The code is our DFT code, but for the channel's lattice and spin–orbit shift and the glass's ε∞, which are VASP's.", "check_against_measurements": {"summary": "This method failed its check, against internal photoemission from one group on 12 channels and photoemission from seven groups on silicon. Between channels, a change in the insulator's conduction edge over the channel's valence edge was 0.68 eV off (root mean square), where 0.5 was allowed and predicting no change gives 0.70. A change of insulator was 0.69 eV off for electrons, against 0.64, and 0.87 for holes, against 0.92. Without silica, both were about twice as far off as predicting no change. Against internal photoemission, the conduction edges of insulators other than silica lay 0.5 eV too low on silicon, on average, and 0.5 eV too high on germanium. Barriers for holes were 0.7 eV too high on average, and Al₂O₃'s and HfO₂'s on silicon 0.9 to 2.3 eV too high. Nine of the alloy channels weren't compared, SiGe among them. The channel's gap, which the barrier for electrons subtracts, is unchecked, as are the density, the permittivity and the bonds.", "properties": {}}, "caveats": ["The potential feels no long-range field, and it sets where the ions near the interface end up, and so the interface's dipole. Melting eight pairs again in r²SCAN moved their mean barriers by up to 0.7 eV, and the standard errors leave that out.", "A stack has a gap if r²SCAN gives it over 0.3 eV at its one k-point. The others are averaged in, and the mean is unsound if they are the majority.", "By our own rule, a cell is partly crystallised if its cations' strongest Bragg peak is over half a perfect crystal's. Glassy ones have 0.15 to 0.4 of it, and some lie between.", "The hybrid's gaps of these glasses can miss those of real films by about 2 eV either way. Silica's is 9.9 eV against a measured 8.9 (Afanas'ev and Stesmans, 2000)."], "this_stack": {"electron_barrier_ev": -0.084, "hole_barrier_ev": 2.201, "r2scan_gap_at_one_k_point_ev": 1.272}, "mean_of_all_stacks": {"electron_barrier_ev": -0.317, "hole_barrier_ev": 2.433, "percent_with_a_gap": 70.0}, "partly_crystallised": false, "strongest_bragg_peak_of_the_cations": 0.211, "mean_atom_of_the_channel_faces": {"bonds_to_insulator_anions": 2.05, "bonds_to_insulator_cations": 0.0, "bonds_along_the_face": 0.0, "share_with_under_four_bonds": 0.0}, "largest_force_left_ev_angstrom": 0.499, "quench_ps": 13.8, "structure_from_learned_potential": {"lattice_angstrom": [[8.708, 4.354, 0.0], [-4.354, 8.708, 0.0], [0.0, 0.0, 30.964]], "sites_fractional": [["Si", 0.9945, 0.9979, 0.421], ["Si", 0.2804, 0.0924, 0.4187], ["Si", 0.197, 0.3979, 0.4169], ["Si", 0.4696, 0.5015, 0.4252], ["Si", 0.4056, 0.7995, 0.4214], ["Si", 0.7007, 0.9027, 0.4217], ["Si", 0.5594, 0.2036, 0.4312], ["Si", 0.9231, 0.3004, 0.4219], ["Si", 0.8371, 0.6005, 0.4268], ["Si", 0.1181, 0.7053, 0.4197], ["C", 0.245, 0.246, 0.384], ["C", 0.3475, 0.9464, 0.3859], ["C", 0.4485, 0.6495, 0.3861], ["C", 0.5438, 0.3531, 0.391], ["C", 0.6454, 0.0581, 0.391], ["C", 0.7546, 0.7449, 0.3903], ["C", 0.8567, 0.4498, 0.3886], ["C", 0.9505, 0.1487, 0.386], ["C", 0.0521, 0.8512, 0.3861], ["C", 0.1534, 0.5525, 0.3843], ["Si", 0.0972, 0.198, 0.35], ["Si", 0.1999, 0.8993, 0.3507], ["Si", 0.3023, 0.6012, 0.3503], ["Si", 0.3995, 0.2997, 0.3518], ["Si", 0.4993, 0.0017, 0.3527], ["Si", 0.6025, 0.6967, 0.3531], ["Si", 0.6989, 0.4003, 0.3547], ["Si", 0.7958, 0.1032, 0.3532], ["Si", 0.9008, 0.7989, 0.3522], ["Si", 0.0012, 0.5011, 0.351], ["C", 0.15, 0.05, 0.3164], ["C", 0.45, 0.15, 0.3164], ["C", 0.35, 0.45, 0.3164], ["C", 0.65, 0.55, 0.3164], ["C", 0.55, 0.85, 0.3164], ["C", 0.85, 0.95, 0.3164], ["C", 0.75, 0.25, 0.3164], ["C", 0.05, 0.35, 0.3164], ["C", 0.95, 0.65, 0.3164], ["C", 0.25, 0.75, 0.3164], ["Si", 0.0, 0.0, 0.2812], ["Si", 0.3, 0.1, 0.2812], ["Si", 0.2, 0.4, 0.2812], ["Si", 0.5, 0.5, 0.2812], ["Si", 0.4, 0.8, 0.2812], ["Si", 0.7, 0.9, 0.2812], ["Si", 0.6, 0.2, 0.2812], ["Si", 0.9, 0.3, 0.2812], ["Si", 0.8, 0.6, 0.2812], ["Si", 0.1, 0.7, 0.2812], ["C", 0.25, 0.25, 0.2461], ["C", 0.35, 0.95, 0.2461], ["C", 0.45, 0.65, 0.2461], ["C", 0.55, 0.35, 0.2461], ["C", 0.65, 0.05, 0.2461], ["C", 0.75, 0.75, 0.2461], ["C", 0.85, 0.45, 0.2461], ["C", 0.95, 0.15, 0.2461], ["C", 0.05, 0.85, 0.2461], ["C", 0.15, 0.55, 0.2461], ["Si", 0.1, 0.2, 0.2109], ["Si", 0.2, 0.9, 0.2109], ["Si", 0.3, 0.6, 0.2109], ["Si", 0.4, 0.3, 0.2109], ["Si", 0.5, 1.0, 0.2109], ["Si", 0.6, 0.7, 0.2109], ["Si", 0.7, 0.4, 0.2109], ["Si", 0.8, 0.1, 0.2109], ["Si", 0.9, 0.8, 0.2109], ["Si", 1.0, 0.5, 0.2109], ["C", 0.15, 0.05, 0.1758], ["C", 0.45, 0.15, 0.1758], ["C", 0.35, 0.45, 0.1758], ["C", 0.65, 0.55, 0.1758], ["C", 0.55, 0.85, 0.1758], ["C", 0.85, 0.95, 0.1758], ["C", 0.75, 0.25, 0.1758], ["C", 0.05, 0.35, 0.1758], ["C", 0.95, 0.65, 0.1758], ["C", 0.25, 0.75, 0.1758], ["Si", 0.0, 0.0, 0.1406], ["Si", 0.3, 0.1, 0.1406], ["Si", 0.2, 0.4, 0.1406], ["Si", 0.5, 0.5, 0.1406], ["Si", 0.4, 0.8, 0.1406], ["Si", 0.7, 0.9, 0.1406], ["Si", 0.6, 0.2, 0.1406], ["Si", 0.9, 0.3, 0.1406], ["Si", 0.8, 0.6, 0.1406], ["Si", 0.1, 0.7, 0.1406], ["C", 0.25, 0.25, 0.1055], ["C", 0.35, 0.95, 0.1055], ["C", 0.45, 0.65, 0.1055], ["C", 0.55, 0.35, 0.1055], ["C", 0.65, 0.05, 0.1055], ["C", 0.75, 0.75, 0.1055], ["C", 0.85, 0.45, 0.1055], ["C", 0.95, 0.15, 0.1055], ["C", 0.05, 0.85, 0.1055], ["C", 0.15, 0.55, 0.1055], ["Si", 0.0995, 0.1998, 0.0707], ["Si", 0.201, 0.8968, 0.0714], ["Si", 0.296, 0.5979, 0.0689], ["Si", 0.3987, 0.3006, 0.07], ["Si", 0.4994, 0.0012, 0.0715], ["Si", 0.6008, 0.7011, 0.0697], ["Si", 0.7031, 0.4042, 0.069], ["Si", 0.7984, 0.1042, 0.0721], ["Si", 0.9003, 0.8001, 0.0699], ["Si", 0.9993, 0.5002, 0.0669], ["C", 0.153, 0.0466, 0.0385], ["C", 0.452, 0.1494, 0.0369], ["C", 0.3437, 0.447, 0.0332], ["C", 0.6551, 0.5551, 0.0323], ["C", 0.547, 0.8536, 0.037], ["C", 0.8465, 0.956, 0.0388], ["C", 0.7501, 0.2504, 0.0368], ["C", 0.0459, 0.3434, 0.0337], ["C", 0.9524, 0.6551, 0.0308], ["C", 0.2483, 0.7504, 0.0354], ["Si", 0.9991, 0.0026, 0.0059], ["Si", 0.3055, 0.0853, 0.0036], ["Si", 0.1992, 0.3676, 0.9961], ["Si", 0.4978, 0.5012, 0.0008], ["Si", 0.4001, 0.7962, 0.0016], ["Si", 0.6928, 0.9217, 0.0043], ["Si", 0.5996, 0.2084, 0.0021], ["Si", 0.8971, 0.2768, 0.9973], ["Si", 0.7958, 0.6378, 0.9936], ["Si", 0.1024, 0.726, 0.9947], ["Al", 0.1247, 0.4643, 0.6748], ["O", 0.0642, 0.9227, 0.5335], ["O", 0.5197, 0.6958, 0.8658], ["O", 0.1388, 0.0479, 0.4456], ["O", 0.368, 0.7929, 0.6215], ["Al", 0.1219, 0.7204, 0.8002], ["O", 0.4766, 0.6423, 0.7049], ["O", 0.177, 0.6841, 0.9512], ["O", 0.5447, 0.4394, 0.657], ["Sn", 0.3608, 0.9746, 0.6589], ["O", 0.5007, 0.4154, 0.8194], ["O", 0.4882, 0.7933, 0.7781], ["O", 0.9606, 0.87, 0.71], ["O", 0.0577, 0.4092, 0.8075], ["Sn", 0.7409, 0.3531, 0.508], ["O", 0.814, 0.3309, 0.9569], ["O", 0.8907, 0.8148, 0.6153], ["O", 0.1195, 0.9107, 0.791], ["O", 0.6851, 0.992, 0.5556], ["O", 0.9617, 0.073, 0.5964], ["O", 0.8349, 0.9943, 0.7821], ["O", 0.4255, 0.1791, 0.6701], ["O", 0.5432, 0.3518, 0.978], ["Sn", 0.8031, 0.6186, 0.6052], ["O", 0.9781, 0.3957, 0.7302], ["O", 0.644, 0.9165, 0.828], ["O", 0.8271, 0.01, 0.8777], ["O", 0.4545, 0.6513, 0.978], ["Sn", 0.8716, 0.9218, 0.5555], ["Al", 0.4767, 0.8342, 0.8342], ["Sn", 0.5295, 0.8881, 0.582], ["Sn", 0.7953, 0.8102, 0.8718], ["O", 0.0666, 0.627, 0.6832], ["Al", 0.9276, 0.4909, 0.7757], ["O", 0.9734, 0.6624, 0.7695], ["Sn", 0.1455, 0.2835, 0.7636], ["O", 0.8407, 0.5858, 0.9473], ["O", 0.0199, 0.3189, 0.6532], ["Al", 0.8207, 0.4442, 0.9134], ["O", 0.4129, 0.132, 0.447], ["Al", 0.3659, 0.7393, 0.7397], ["O", 0.4799, 0.7758, 0.5315], ["Al", 0.6839, 0.3611, 0.8254], ["O", 0.6136, 0.191, 0.8099], ["O", 0.6648, 0.4887, 0.551], ["Al", 0.3936, 0.3556, 0.6834], ["O", 0.8024, 0.7277, 0.5422], ["Al", 0.9207, 0.686, 0.7101], ["O", 0.4965, 0.3598, 0.7343], ["Al", 0.4933, 0.5204, 0.8661], ["Sn", 0.4423, 0.6141, 0.6407], ["O", 0.8495, 0.9474, 0.4471], ["O", 0.5834, 0.2725, 0.4781], ["O", 0.2579, 0.6519, 0.7733], ["O", 0.84, 0.0986, 0.6738], ["Al", 0.4733, 0.2723, 0.7841], ["Sn", 0.1748, 0.048, 0.5712], ["O", 0.5539, 0.8516, 0.446], ["Sn", 0.6493, 0.5022, 0.7142], ["O", 0.742, 0.7108, 0.7344], ["O", 0.8333, 0.2534, 0.8375], ["Al", 0.7533, 0.0815, 0.8298], ["Sn", 0.6321, 0.1368, 0.6801], ["O", 0.8333, 0.2464, 0.4607], ["O", 0.7697, 0.5434, 0.4715], ["O", 0.6459, 0.0622, 0.9781], ["O", 0.5836, 0.0353, 0.7321], ["O", 0.3501, 0.9502, 0.8454], ["O", 0.1269, 0.4391, 0.9571], ["Sn", 0.1597, 0.5522, 0.9012], ["O", 0.1663, 0.009, 0.6391], ["O", 0.031, 0.1396, 0.7331], ["O", 0.6111, 0.695, 0.609], ["O", 0.3081, 0.8848, 0.7119], ["O", 0.5192, 0.5791, 0.4671], ["O", 0.3537, 0.9433, 0.978], ["O", 0.0643, 0.3559, 0.4453], ["O", 0.3155, 0.1782, 0.783], ["O", 0.6759, 0.4486, 0.8785], ["Sn", 0.982, 0.3018, 0.5891], ["O", 0.7367, 0.789, 0.9766], ["Al", 0.9926, 0.9762, 0.7559], ["O", 0.1591, 0.2468, 0.564], ["O", 0.2327, 0.3645, 0.7125], ["Sn", 0.6672, 0.8784, 0.761], ["O", 0.8016, 0.58, 0.672], ["O", 0.983, 0.6598, 0.4472], ["O", 0.7376, 0.3058, 0.7003], ["O", 0.2596, 0.7526, 0.446], ["Al", 0.2313, 0.0374, 0.817], ["Sn", 0.9727, 0.9592, 0.6524], ["O", 0.9852, 0.4214, 0.8884], ["O", 0.2603, 0.2207, 0.9769], ["O", 0.373, 0.0301, 0.5856], ["Al", 0.9157, 0.256, 0.6974], ["O", 0.5708, 0.9702, 0.6439], ["O", 0.9615, 0.1347, 0.9778], ["O", 0.1022, 0.6815, 0.8554], ["O", 0.3278, 0.4372, 0.4455], ["O", 0.2894, 0.4732, 0.6459], ["O", 0.0352, 0.8708, 0.9779], ["Al", 0.0023, 0.2916, 0.849], ["O", 0.1071, 0.1605, 0.831], ["Sn", 0.6282, 0.6542, 0.5144], ["O", 0.8303, 0.2453, 0.552], ["O", 0.3434, 0.4775, 0.8939], ["O", 0.7498, 0.4626, 0.78], ["O", 0.9563, 0.5039, 0.5876]]}, "structure_after_r2scan": {"lattice_angstrom": [[8.708, 4.354, 0.0], [-4.354, 8.708, 0.0], [0.0, 0.0, 30.964]], "sites_fractional": [["Si", 0.9955, 0.9978, 0.4199], ["Si", 0.2811, 0.0934, 0.4181], ["Si", 0.2004, 0.3996, 0.4163], ["Si", 0.4741, 0.5018, 0.4246], ["Si", 0.4055, 0.8006, 0.4203], ["Si", 0.7009, 0.9004, 0.4211], ["Si", 0.5631, 0.1987, 0.43], ["Si", 0.9282, 0.2989, 0.4208], ["Si", 0.8389, 0.5968, 0.4267], ["Si", 0.1184, 0.7054, 0.4187], ["C", 0.246, 0.2469, 0.3838], ["C", 0.3476, 0.9473, 0.3855], ["C", 0.4495, 0.6493, 0.3862], ["C", 0.5466, 0.3519, 0.3914], ["C", 0.6465, 0.0566, 0.3906], ["C", 0.7546, 0.7421, 0.3905], ["C", 0.8574, 0.4478, 0.3887], ["C", 0.9522, 0.1481, 0.3851], ["C", 0.0527, 0.851, 0.3856], ["C", 0.1543, 0.5528, 0.384], ["Si", 0.0987, 0.1984, 0.3497], ["Si", 0.2002, 0.8996, 0.3505], ["Si", 0.3029, 0.6013, 0.3502], ["Si", 0.4006, 0.2998, 0.3519], ["Si", 0.4997, 0.0016, 0.3525], ["Si", 0.6027, 0.6965, 0.353], ["Si", 0.6998, 0.3996, 0.3545], ["Si", 0.7968, 0.1028, 0.3528], ["Si", 0.9008, 0.798, 0.3523], ["Si", 0.002, 0.5009, 0.351], ["C", 0.15, 0.05, 0.3164], ["C", 0.45, 0.15, 0.3164], ["C", 0.35, 0.45, 0.3164], ["C", 0.65, 0.55, 0.3164], ["C", 0.55, 0.85, 0.3164], ["C", 0.85, 0.95, 0.3164], ["C", 0.75, 0.25, 0.3164], ["C", 0.05, 0.35, 0.3164], ["C", 0.95, 0.65, 0.3164], ["C", 0.25, 0.75, 0.3164], ["Si", 0.0, 0.0, 0.2812], ["Si", 0.3, 0.1, 0.2812], ["Si", 0.2, 0.4, 0.2812], ["Si", 0.5, 0.5, 0.2812], ["Si", 0.4, 0.8, 0.2812], ["Si", 0.7, 0.9, 0.2812], ["Si", 0.6, 0.2, 0.2812], ["Si", 0.9, 0.3, 0.2812], ["Si", 0.8, 0.6, 0.2812], ["Si", 0.1, 0.7, 0.2812], ["C", 0.25, 0.25, 0.2461], ["C", 0.35, 0.95, 0.2461], ["C", 0.45, 0.65, 0.2461], ["C", 0.55, 0.35, 0.2461], ["C", 0.65, 0.05, 0.2461], ["C", 0.75, 0.75, 0.2461], ["C", 0.85, 0.45, 0.2461], ["C", 0.95, 0.15, 0.2461], ["C", 0.05, 0.85, 0.2461], ["C", 0.15, 0.55, 0.2461], ["Si", 0.1, 0.2, 0.2109], ["Si", 0.2, 0.9, 0.2109], ["Si", 0.3, 0.6, 0.2109], ["Si", 0.4, 0.3, 0.2109], ["Si", 0.5, 1.0, 0.2109], ["Si", 0.6, 0.7, 0.2109], ["Si", 0.7, 0.4, 0.2109], ["Si", 0.8, 0.1, 0.2109], ["Si", 0.9, 0.8, 0.2109], ["Si", 1.0, 0.5, 0.2109], ["C", 0.15, 0.05, 0.1758], ["C", 0.45, 0.15, 0.1758], ["C", 0.35, 0.45, 0.1758], ["C", 0.65, 0.55, 0.1758], ["C", 0.55, 0.85, 0.1758], ["C", 0.85, 0.95, 0.1758], ["C", 0.75, 0.25, 0.1758], ["C", 0.05, 0.35, 0.1758], ["C", 0.95, 0.65, 0.1758], ["C", 0.25, 0.75, 0.1758], ["Si", 0.0, 0.0, 0.1406], ["Si", 0.3, 0.1, 0.1406], ["Si", 0.2, 0.4, 0.1406], ["Si", 0.5, 0.5, 0.1406], ["Si", 0.4, 0.8, 0.1406], ["Si", 0.7, 0.9, 0.1406], ["Si", 0.6, 0.2, 0.1406], ["Si", 0.9, 0.3, 0.1406], ["Si", 0.8, 0.6, 0.1406], ["Si", 0.1, 0.7, 0.1406], ["C", 0.25, 0.25, 0.1055], ["C", 0.35, 0.95, 0.1055], ["C", 0.45, 0.65, 0.1055], ["C", 0.55, 0.35, 0.1055], ["C", 0.65, 0.05, 0.1055], ["C", 0.75, 0.75, 0.1055], ["C", 0.85, 0.45, 0.1055], ["C", 0.95, 0.15, 0.1055], ["C", 0.05, 0.85, 0.1055], ["C", 0.15, 0.55, 0.1055], ["Si", 0.1011, 0.1979, 0.072], ["Si", 0.1995, 0.8982, 0.0709], ["Si", 0.2965, 0.5991, 0.0692], ["Si", 0.3994, 0.2997, 0.0708], ["Si", 0.4994, 0.0004, 0.0716], ["Si", 0.6018, 0.7011, 0.0695], ["Si", 0.7013, 0.4039, 0.0698], ["Si", 0.7979, 0.1019, 0.0723], ["Si", 0.8995, 0.7996, 0.0687], ["Si", 0.0014, 0.5017, 0.068], ["C", 0.1498, 0.0487, 0.037], ["C", 0.4502, 0.1486, 0.0366], ["C", 0.3472, 0.4462, 0.0339], ["C", 0.656, 0.5542, 0.0311], ["C", 0.5476, 0.8529, 0.0359], ["C", 0.8452, 0.9562, 0.0368], ["C", 0.7479, 0.2497, 0.037], ["C", 0.052, 0.3438, 0.0364], ["C", 0.9534, 0.6521, 0.0272], ["C", 0.247, 0.751, 0.0343], ["Si", 0.9948, 0.0119, 0.0039], ["Si", 0.3037, 0.0866, 0.003], ["Si", 0.2041, 0.3678, 0.9998], ["Si", 0.4978, 0.5002, 0.0012], ["Si", 0.3988, 0.7971, 0.0015], ["Si", 0.6913, 0.9206, 0.0037], ["Si", 0.5966, 0.206, 0.0027], ["Si", 0.9021, 0.2882, 0.0049], ["Si", 0.8025, 0.6086, 0.991], ["Si", 0.1038, 0.7332, 0.9929], ["Al", 0.1452, 0.4183, 0.681], ["O", 0.0884, 0.8838, 0.5434], ["O", 0.5729, 0.6642, 0.8808], ["O", 0.1395, 0.0473, 0.4449], ["O", 0.3896, 0.7444, 0.63], ["Al", 0.1387, 0.6813, 0.8058], ["O", 0.4981, 0.5941, 0.713], ["O", 0.1748, 0.7013, 0.947], ["O", 0.566, 0.3906, 0.6657], ["Sn", 0.3824, 0.9242, 0.6674], ["O", 0.5261, 0.3738, 0.8297], ["O", 0.519, 0.7283, 0.789], ["O", 0.9764, 0.8246, 0.7186], ["O", 0.077, 0.3483, 0.8158], ["Sn", 0.7589, 0.3192, 0.5099], ["O", 0.8434, 0.4163, 0.9741], ["O", 0.9153, 0.7724, 0.6232], ["O", 0.1394, 0.8704, 0.7984], ["O", 0.7096, 0.9564, 0.569], ["O", 0.9795, 0.0348, 0.6055], ["O", 0.8564, 0.9417, 0.7943], ["O", 0.4487, 0.1286, 0.6811], ["O", 0.5494, 0.3513, 0.9767], ["Sn", 0.8248, 0.5799, 0.6121], ["O", 0.001, 0.3536, 0.7375], ["O", 0.6584, 0.8708, 0.8394], ["O", 0.8237, 0.9537, 0.8938], ["O", 0.4524, 0.6502, 0.9772], ["Sn", 0.8941, 0.8825, 0.5636], ["Al", 0.4957, 0.7865, 0.8423], ["Sn", 0.5553, 0.8425, 0.5913], ["Sn", 0.7371, 0.7801, 0.9037], ["O", 0.09, 0.5826, 0.6887], ["Al", 0.9522, 0.4426, 0.7849], ["O", 0.9978, 0.6124, 0.7749], ["Sn", 0.1674, 0.2388, 0.7696], ["O", 0.8303, 0.6143, 0.9331], ["O", 0.0355, 0.276, 0.6601], ["Al", 0.8483, 0.4381, 0.9172], ["O", 0.4139, 0.1347, 0.446], ["Al", 0.3924, 0.6915, 0.749], ["O", 0.5093, 0.7431, 0.5385], ["Al", 0.7095, 0.3084, 0.8351], ["O", 0.631, 0.1434, 0.8199], ["O", 0.6816, 0.4524, 0.5522], ["Al", 0.4167, 0.3068, 0.6919], ["O", 0.8184, 0.6919, 0.5507], ["Al", 0.9443, 0.6358, 0.717], ["O", 0.5137, 0.314, 0.7444], ["Al", 0.5265, 0.4781, 0.8761], ["Sn", 0.4634, 0.5652, 0.6486], ["O", 0.8507, 0.9456, 0.4459], ["O", 0.5994, 0.25, 0.4787], ["O", 0.28, 0.6103, 0.7826], ["O", 0.8594, 0.055, 0.6828], ["Al", 0.4906, 0.2305, 0.7953], ["Sn", 0.1976, 0.0079, 0.5812], ["O", 0.5527, 0.8517, 0.4452], ["Sn", 0.6705, 0.4551, 0.7223], ["O", 0.7636, 0.6564, 0.7431], ["O", 0.8535, 0.1945, 0.85], ["Al", 0.7695, 0.0283, 0.8413], ["Sn", 0.6526, 0.0836, 0.6916], ["O", 0.8503, 0.2342, 0.4609], ["O", 0.7846, 0.5314, 0.473], ["O", 0.6455, 0.062, 0.9768], ["O", 0.6133, 0.9771, 0.7432], ["O", 0.3619, 0.8877, 0.8544], ["O", 0.138, 0.4558, 0.9625], ["Sn", 0.1793, 0.5433, 0.9067], ["O", 0.1863, 0.9619, 0.649], ["O", 0.0466, 0.0956, 0.7424], ["O", 0.6316, 0.6467, 0.6181], ["O", 0.3384, 0.839, 0.7219], ["O", 0.5338, 0.5727, 0.4667], ["O", 0.3533, 0.9446, 0.977], ["O", 0.0676, 0.3575, 0.4443], ["O", 0.3289, 0.1368, 0.7956], ["O", 0.7006, 0.407, 0.8866], ["Sn", 0.9972, 0.2586, 0.5949], ["O", 0.7283, 0.7851, 0.9722], ["Al", 0.0092, 0.9317, 0.7646], ["O", 0.1806, 0.206, 0.5739], ["O", 0.2531, 0.3156, 0.7188], ["Sn", 0.6959, 0.8216, 0.7724], ["O", 0.8239, 0.5324, 0.6794], ["O", 0.9835, 0.6611, 0.4463], ["O", 0.7553, 0.2582, 0.7106], ["O", 0.2599, 0.7529, 0.4449], ["Al", 0.2436, 0.9908, 0.8305], ["Sn", 0.9914, 0.9165, 0.661], ["O", 0.002, 0.3837, 0.8955], ["O", 0.2591, 0.2241, 0.9762], ["O", 0.3949, 0.9836, 0.5961], ["Al", 0.9337, 0.215, 0.7052], ["O", 0.5934, 0.9203, 0.6542], ["O", 0.948, 0.1514, 0.977], ["O", 0.0954, 0.6351, 0.8581], ["O", 0.3312, 0.4402, 0.4449], ["O", 0.3118, 0.4244, 0.6531], ["O", 0.032, 0.8785, 0.9759], ["Al", 0.0236, 0.2414, 0.8608], ["O", 0.1284, 0.1038, 0.8526], ["Sn", 0.6491, 0.62, 0.516], ["O", 0.8576, 0.2088, 0.5526], ["O", 0.3644, 0.4758, 0.8971], ["O", 0.7775, 0.4097, 0.7911], ["O", 0.9731, 0.4605, 0.5945]]}, "definitions": "The barrier for holes is the channel's valence edge less the insulator's, and that for electrons is the insulator's conduction edge less the channel's. By our own rule, the glass's valence edge passes over one filled level for every 20 anions, which in oxides usually puts it 0.2 to 0.7 eV under the highest, and with nitrogen can put it further. Its conduction edge passes over up to as many empty levels that are spread over fewer than ten atoms.", "run_times": ["r²SCAN and HSE06 on the channel's crystal in our DFT code (8 atoms): 9 s on 16 vCPUs (AMD EPYC).", "melt, quench and vibrations of the glass with PET-MAD, 6 runs (121 atoms): 2,527 to 3,013 s each on 4 vCPUs (AMD EPYC).", "r²SCAN relaxation of the glass in our DFT code, 6 runs (121 atoms): 102 to 208 s each on 16 vCPUs (AMD EPYC, Intel Xeon).", "levels of the glass in our DFT code, once with HSE06 and twice with dielectric-dependent PBE0, 6 runs (121 atoms): 276 to 430 s each on 16 vCPUs (AMD EPYC, Intel Xeon).", "melt and quench of the insulator on the channel with PET-MAD, 10 runs (238 atoms): 495 to 1,336 s each on 16 vCPUs (AMD EPYC, Intel Xeon).", "r²SCAN relaxation of the stack in our DFT code, 10 runs (238 atoms): 74 to 360 s each on 16 vCPUs (AMD EPYC, Intel Xeon)."]}